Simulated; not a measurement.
{"formula": "ScMgAl4", "space_group": "F-43m", "property": "relaxed structure and formation energy", "method": {"name": "r²SCAN", "program": "dft", "known_error": "On alloys and other crystals with few anions or none in our tests, it missed measured formation enthalpies by 0.05 eV per atom and volumes by 1.5% on average. Its competing phases and elements may have used any of our builds. Put on one zero, their energies agreed within 0.13 meV per atom in nine of ten, but about one magnetic run in fifty ended in another state."}, "notes": ["A learned potential took the relaxation's first steps, and DFT finished it. No distortion of lower symmetry was looked for, except any that an order of spins or orbitals brings, so the crystal may be unstable against one.", "The hull is built from a list of measured and predicted phases of these elements, in the same method. Most of those were relaxed by a learned potential and then loosely by DFT, which in a few left the potential's cell as it was.", "In our tests the cohesive energies of 22 transition metals missed by 0.4 eV per atom on average, and a compound carries its elements' errors in proportion.", "The states at the Fermi level are averaged over about 0.1 eV.", "The formation energy is relative to hcp Sc (ferromagnetic in r²SCAN, unlike the real metal; the moments lower that metal by about 40 meV per Sc atom), hcp Mg and fcc Al.", "Our list of phases has no other structure of this formula, so none was compared."], "structure": {"cell": {"a": 7.584}, "sites": [["Sc", "4a", 0, 0, 0], ["Mg", "4c", 0.25, 0.25, 0.25], ["Al", "16e", 0.6252, 0.6252, 0.6252]], "relaxed_in": "r²SCAN", "before_relaxation": {"source": "a calculated one from the Alexandria database", "space_group": "F-43m", "cell": {"a": 7.62}, "sites": [["Sc", "4a", 0, 0, 0], ["Mg", "4c", 0.25, 0.25, 0.25], ["Al", "16e", 0.6252, 0.6252, 0.6252]]}}, "values": {"formation_energy_eV_per_atom": -0.244, "energy_above_hull_meV_per_atom": 82, "cohesive_energy_eV_per_atom": 3.59, "band_gap_eV": 0.0, "states_at_fermi_level_per_eV_per_atom": 0.56, "unenhanced_sommerfeld_coefficient_mJ_per_K2_per_mol_of_atoms": 1.31, "density_g_per_cm3": 2.7, "volume_Å3_per_atom": 18.18, "magnetic_order": "none", "dimensions_of_bonding": 3, "is_polar": false, "nearest_neighbours_Å": {"Al–Al": 2.68, "Mg–Al": 3.14, "Sc–Al": 3.14}, "neighbours": {"Sc": "12 Al at 3.14 Å and 4 Mg at 3.28 Å", "Mg": "12 Al at 3.14 Å and 4 Sc at 3.28 Å", "Al": "6 Al (3 at 2.68 and 3 at 2.69 Å), 3 Sc at 3.14 Å and 3 Mg at 3.14 Å [icosahedron]"}, "lowest_mixture_of_other_formulas": [{"formula": "ScAl3", "space_group": "Pm-3m", "share_of_atoms": 0.667, "formation_energy_eV_per_atom": -0.481, "structure_is_from": "the Materials Project"}, {"formula": "Mg3Al2", "space_group": "P4_132", "share_of_atoms": 0.208, "formation_energy_eV_per_atom": -0.018, "structure_is_from": "OQMD"}, {"formula": "MgAl2", "space_group": "P6_3/mmc", "share_of_atoms": 0.125, "formation_energy_eV_per_atom": -0.012, "structure_is_from": "the Materials Project"}], "energy_above_that_mixture_meV_per_atom": 82}, "notes_on_the_results": {"notes": ["No lower state came from starting with parallel or opposed spins."]}, "run_times": {"relaxation_and_ground_state": ["The learned potential PET-MAD, first guess at the structure, which DFT may not use (6 atoms): 11 s on 4 vCPUs (AMD EPYC).", "r²SCAN single point, 9 runs: from 4 s (6 atoms, 432 k-points, light settings) to 16 s (12 atoms, 216 k-points, spin-polarised, light settings) on 4 vCPUs, summing to 69 s.", "r²SCAN relaxation (6 atoms, 7×7×7 k-mesh, 4 steps): 8 s on 4 vCPUs (AMD EPYC).", "r²SCAN single point with band energies (6 atoms, 432 k-points, bands at 72 k-points): 8 s on 4 vCPUs (Intel Xeon).", "Together these used 6.4 vCPU-minutes."]}}